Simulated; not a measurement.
{"formula": "CaAu4Ga2", "space_group": "I4/mmm", "property": "Bader charges", "method": {"name": "r²SCAN, with Bader's analysis of the density", "program": "our DFT code", "known_error": "In our tests on over 100 crystals, our DFT code's and VASP's mean charges of an element differed by 0.01 e in the median, and by about 0.3 e at most, in perchlorates, where our DFT code's match a calculation with all the electrons."}, "notes": ["A Bader charge is not an oxidation state: in a salt it's usually smaller, and in an alloy it also counts how the atoms share the space.", "Our own script averages the atoms' charges, and gives any maximum of the density on a bond between two like atoms of a non-metal or metalloid to those atoms.", "Electrons between the atoms, as in an electride, count as an atom's unless the density has a maximum there.", "The values leave out spin–orbit coupling."], "structure": {"cell": {"a": 6.971, "c": 5.37}, "sites": [["Ca", "2a", 0, 0, 0], ["Au", "8h", 0.2997, 0.2997, 0], ["Ga", "4d", 0, 0.5, 0.25]], "relaxed_in": "r²SCAN", "starting_structure": "a calculated one from the Alexandria database"}, "values": {"mean_charges_e": {"Ca": 1.46, "Au": -0.63, "Ga": 0.53}, "mean_basin_volumes_Å3": {"Ca": 12.9, "Au": 22.4, "Ga": 14.0}}, "ground_state": {"method": "r²SCAN", "program": "our DFT code", "energy_above_hull_meV_per_atom": 68, "magnetic_order": "none"}, "notes_on_the_results": {"notes": ["The remaining notes are on the crystal's structure and ground state.", "The crystal's relaxation began in space group Immm with 7 atoms in the primitive cell, and ended within 0.03 Å of the higher symmetry of space group I4/mmm."]}, "run_times": {"this_property": ["Our DFT code, r²SCAN single point with Bader charges (7 atoms, 9×9×9 k-mesh): 29 s on 4 vCPUs (Intel Xeon)."]}}